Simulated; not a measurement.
{"material": "amorphous Be₂Nb₂O₇ on 4H-SiC", "family": "amorphous insulators on GaN and silicon carbide", "design": {"channel": "4H-SiC", "host": "Nb", "guest": "Be", "share": 0.5, "nitrogen": 0}, "what": "one periodic stack of amorphous Be₂Nb₂O₇ and 4H-SiC(0001), with two interfaces", "formula": "Be20Nb20C120H24O82Si120", "method": "Quenched from the melt with the learned potential PET-MAD, and partly relaxed in r²SCAN with the channel's inner planes held. The barriers use this stack's line-up, HSE06 edges for the channel, and dielectric-dependent PBE0 edges for the vibrating glass. The channel is two mirrored halves, whose backs are capped with hydrogen and face each other across a gap.", "check_against_measurements": {"summary": "Barriers for holes were compared with 18 photoemission values from three groups, mostly of simple oxides on GaN. A change of insulator within one group's values was 0.63 eV off, against 1.03 eV for predicting no change, but among the metal oxides alone it was hardly better than predicting no change. Barriers for electrons failed the same check (1.6 eV off, no better than no change), and oxynitrides, the interface's own dipole and the other properties are unchecked.", "properties": {"barrier for holes": {"bar": "missed, with an error in a change of 0.63 eV, where 0.5 was allowed and predicting no change gives 1.03", "least_change_taken_as_resolved": "0.65 eV"}}, "failed": {"barrier for electrons": "an error in a change of 1.63 eV, against a bar of 0.50 and 1.60 for predicting no change"}}, "known_limit": "Against 12 measured cases on GaN and SiC, ten of this method's conduction edges were within about 0.8 eV, as often high as low. MgO's was about 3 eV too low, and that of an oxide of Al and Ti 1.5 eV too high. So a change in the barrier for electrons between insulators was no better than predicting none.", "caveats": ["By our own rule, a cell is partly crystallised if its cations' strongest Bragg peak is over half a perfect crystal's. Glassy ones have 0.15 to 0.4 of it, and some lie between.", "The hybrid's gaps of these glasses can miss those of real films by about 2 eV either way. Silica's is 9.9 eV against a measured 8.9 (Afanas'ev and Stesmans, 2000), and MgO's barriers on GaN are 2.3 eV for holes and 0.1 for electrons, against a measured 1.2 and 2.8 (Supardan and colleagues, 2019)."], "quench_ps": 14.4, "partly_crystallised": false, "strongest_bragg_peak_of_the_cations": 0.182, "barriers_ev": {"electrons": -0.051, "holes": 2.469}, "r2scan_gap_at_one_k_point_ev": 1.405, "largest_force_left_ev_angstrom": 0.118, "structure_from_learned_potential": {"lattice_angstrom": [[9.228, 5.328, 0.0], [-9.228, 5.328, 0.0], [0.0, 0.0, 46.491]], "sites_fractional": [["Si", 0.9998, 0.5032, 0.5884], ["Si", 0.1626, 0.8359, 0.5891], ["Si", 0.9987, 0.0023, 0.5886], ["Si", 0.1675, 0.3406, 0.5896], ["Si", 0.334, 0.6702, 0.5877], ["Si", 0.3331, 0.1756, 0.5902], ["Si", 0.498, 0.5021, 0.5896], ["Si", 0.665, 0.8392, 0.59], ["Si", 0.4944, 0.9982, 0.59], ["Si", 0.6688, 0.3373, 0.5889], ["Si", 0.8354, 0.6714, 0.5896], ["Si", 0.8295, 0.168, 0.5901], ["C", 0.1659, 0.67, 0.5756], ["C", 0.331, 0.0042, 0.577], ["C", 0.1647, 0.1711, 0.5764], ["C", 0.3333, 0.5033, 0.5751], ["C", 0.4995, 0.8361, 0.5752], ["C", 0.502, 0.3374, 0.5759], ["C", 0.6663, 0.671, 0.5773], ["C", 0.8325, 0.0037, 0.5764], ["C", 0.663, 0.1662, 0.5765], ["C", 0.8341, 0.5041, 0.5755], ["C", 0.9991, 0.837, 0.5748], ["C", 0.997, 0.334, 0.5763], ["Si", 0.1662, 0.6672, 0.5351], ["Si", 0.333, 0.001, 0.5358], ["Si", 0.1663, 0.1674, 0.5356], ["Si", 0.3334, 0.5003, 0.535], ["Si", 0.5002, 0.8338, 0.5351], ["Si", 0.5004, 0.3339, 0.5354], ["Si", 0.6665, 0.6675, 0.5359], ["Si", 0.8331, 0.0007, 0.5355], ["Si", 0.6658, 0.1662, 0.5356], ["Si", 0.8334, 0.5009, 0.5352], ["Si", 0.9999, 0.8339, 0.5349], ["Si", 0.9992, 0.3329, 0.5354], ["C", 0.1667, 0.5, 0.5219], ["C", 0.3333, 0.8333, 0.5219], ["C", 0.1667, 1.0, 0.5219], ["C", 0.3333, 0.3333, 0.5219], ["C", 0.5, 0.6667, 0.5219], ["C", 0.5, 0.1667, 0.5219], ["C", 0.6667, 0.5, 0.5219], ["C", 0.8333, 0.8333, 0.5219], ["C", 0.6667, 1.0, 0.5219], ["C", 0.8333, 0.3333, 0.5219], ["C", 0.0, 0.6667, 0.5219], ["C", 0.0, 0.1667, 0.5219], ["Si", 0.1667, 0.5, 0.4811], ["Si", 0.3333, 0.8333, 0.4811], ["Si", 0.1667, 1.0, 0.4811], ["Si", 0.3333, 0.3333, 0.4811], ["Si", 0.5, 0.6667, 0.4811], ["Si", 0.5, 0.1667, 0.4811], ["Si", 0.6667, 0.5, 0.4811], ["Si", 0.8333, 0.8333, 0.4811], ["Si", 0.6667, 1.0, 0.4811], ["Si", 0.8333, 0.3333, 0.4811], ["Si", 0.0, 0.6667, 0.4811], ["Si", 0.0, 0.1667, 0.4811], ["C", 0.1667, 0.6667, 0.4676], ["C", 0.3333, 0.0, 0.4676], ["C", 0.1667, 0.1667, 0.4676], ["C", 0.3333, 0.5, 0.4676], ["C", 0.5, 0.8333, 0.4676], ["C", 0.5, 0.3333, 0.4676], ["C", 0.6667, 0.6667, 0.4676], ["C", 0.8333, 0.0, 0.4676], ["C", 0.6667, 0.1667, 0.4676], ["C", 0.8333, 0.5, 0.4676], ["C", 0.0, 0.8333, 0.4676], ["C", 0.0, 0.3333, 0.4676], ["Si", 0.1667, 0.6667, 0.427], ["Si", 0.3333, 0.0, 0.427], ["Si", 0.1667, 0.1667, 0.427], ["Si", 0.3333, 0.5, 0.427], ["Si", 0.5, 0.8333, 0.427], ["Si", 0.5, 0.3333, 0.427], ["Si", 0.6667, 0.6667, 0.427], ["Si", 0.8333, 0.0, 0.427], ["Si", 0.6667, 0.1667, 0.427], ["Si", 0.8333, 0.5, 0.427], ["Si", 0.0, 0.8333, 0.427], ["Si", 0.0, 0.3333, 0.427], ["C", 1.0, 0.5, 0.4136], ["C", 0.1667, 0.8333, 0.4136], ["C", 0.0, 0.0, 0.4136], ["C", 0.1667, 0.3333, 0.4136], ["C", 0.3333, 0.6667, 0.4136], ["C", 0.3333, 0.1667, 0.4136], ["C", 0.5, 0.5, 0.4136], ["C", 0.6667, 0.8333, 0.4136], ["C", 0.5, 1.0, 0.4136], ["C", 0.6667, 0.3333, 0.4136], ["C", 0.8333, 0.6667, 0.4136], ["C", 0.8333, 0.1667, 0.4136], ["Si", 1.0, 0.5, 0.3728], ["Si", 0.1667, 0.8333, 0.3728], ["Si", 0.0, 0.0, 0.3728], ["Si", 0.1667, 0.3333, 0.3728], ["Si", 0.3333, 0.6667, 0.3728], ["Si", 0.3333, 0.1667, 0.3728], ["Si", 0.5, 0.5, 0.3728], ["Si", 0.6667, 0.8333, 0.3728], ["Si", 0.5, 1.0, 0.3728], ["Si", 0.6667, 0.3333, 0.3728], ["Si", 0.8333, 0.6667, 0.3728], ["Si", 0.8333, 0.1667, 0.3728], ["C", 0.1667, 0.6667, 0.3593], ["C", 0.3333, 0.0, 0.3593], ["C", 0.1667, 0.1667, 0.3593], ["C", 0.3333, 0.5, 0.3593], ["C", 0.5, 0.8333, 0.3593], ["C", 0.5, 0.3333, 0.3593], ["C", 0.6667, 0.6667, 0.3593], ["C", 0.8333, 0.0, 0.3593], ["C", 0.6667, 0.1667, 0.3593], ["C", 0.8333, 0.5, 0.3593], ["C", 0.0, 0.8333, 0.3593], ["C", 0.0, 0.3333, 0.3593], ["H", 0.1667, 0.6667, 0.3362], ["H", 0.3333, 0.0, 0.3362], ["H", 0.1667, 0.1667, 0.3362], ["H", 0.3333, 0.5, 0.3362], ["H", 0.5, 0.8333, 0.3362], ["H", 0.5, 0.3333, 0.3362], ["H", 0.6667, 0.6667, 0.3362], ["H", 0.8333, 0.0, 0.3362], ["H", 0.6667, 0.1667, 0.3362], ["H", 0.8333, 0.5, 0.3362], ["H", 0.0, 0.8333, 0.3362], ["H", 0.0, 0.3333, 0.3362], ["Si", 0.0058, 0.5016, 0.9987], ["Si", 0.1634, 0.8369, 0.9996], ["Si", 0.9955, 0.9969, 0.9988], ["Si", 0.1612, 0.3312, 0.9978], ["Si", 0.3347, 0.6744, 0.9992], ["Si", 0.3303, 0.1649, 0.9986], ["Si", 0.5045, 0.5044, 0.9976], ["Si", 0.6643, 0.8397, 0.999], ["Si", 0.5023, 0.0066, 0.0036], ["Si", 0.6669, 0.3337, 0.9994], ["Si", 0.8357, 0.669, 0.9993], ["Si", 0.8343, 0.1737, 0.0023], ["C", 0.167, 0.6705, 0.0128], ["C", 0.3313, 0.0012, 0.0138], ["C", 0.1648, 0.1666, 0.0122], ["C", 0.3339, 0.5023, 0.0106], ["C", 0.4992, 0.8358, 0.0142], ["C", 0.4987, 0.3348, 0.012], ["C", 0.6683, 0.6717, 0.012], ["C", 0.8318, 0.0028, 0.013], ["C", 0.6678, 0.1716, 0.0158], ["C", 0.8356, 0.5016, 0.012], ["C", 0.9978, 0.833, 0.0142], ["C", 0.0025, 0.3373, 0.0146], ["Si", 0.1664, 0.6671, 0.0537], ["Si", 0.3322, 0.0002, 0.0543], ["Si", 0.1663, 0.1668, 0.0532], ["Si", 0.3333, 0.5, 0.0528], ["Si", 0.4998, 0.8331, 0.0545], ["Si", 0.4994, 0.3336, 0.0533], ["Si", 0.6671, 0.6678, 0.0534], ["Si", 0.8331, 0.0, 0.0538], ["Si", 0.6672, 0.1681, 0.0552], ["Si", 0.8342, 0.5003, 0.0534], ["Si", 0.9994, 0.833, 0.0541], ["Si", 0.0009, 0.3344, 0.0544], ["C", 0.1667, 0.5, 0.0676], ["C", 0.3333, 0.8333, 0.0676], ["C", 0.1667, 1.0, 0.0676], ["C", 0.3333, 0.3333, 0.0676], ["C", 0.5, 0.6667, 0.0676], ["C", 0.5, 0.1667, 0.0676], ["C", 0.6667, 0.5, 0.0676], ["C", 0.8333, 0.8333, 0.0676], ["C", 0.6667, 1.0, 0.0676], ["C", 0.8333, 0.3333, 0.0676], ["C", 0.0, 0.6667, 0.0676], ["C", 0.0, 0.1667, 0.0676], ["Si", 0.1667, 0.5, 0.1083], ["Si", 0.3333, 0.8333, 0.1083], ["Si", 0.1667, 1.0, 0.1083], ["Si", 0.3333, 0.3333, 0.1083], ["Si", 0.5, 0.6667, 0.1083], ["Si", 0.5, 0.1667, 0.1083], ["Si", 0.6667, 0.5, 0.1083], ["Si", 0.8333, 0.8333, 0.1083], ["Si", 0.6667, 1.0, 0.1083], ["Si", 0.8333, 0.3333, 0.1083], ["Si", 0.0, 0.6667, 0.1083], ["Si", 0.0, 0.1667, 0.1083], ["C", 0.1667, 0.6667, 0.1219], ["C", 0.3333, 0.0, 0.1219], ["C", 0.1667, 0.1667, 0.1219], ["C", 0.3333, 0.5, 0.1219], ["C", 0.5, 0.8333, 0.1219], ["C", 0.5, 0.3333, 0.1219], ["C", 0.6667, 0.6667, 0.1219], ["C", 0.8333, 0.0, 0.1219], ["C", 0.6667, 0.1667, 0.1219], ["C", 0.8333, 0.5, 0.1219], ["C", 0.0, 0.8333, 0.1219], ["C", 0.0, 0.3333, 0.1219], ["Si", 0.1667, 0.6667, 0.1625], ["Si", 0.3333, 0.0, 0.1625], ["Si", 0.1667, 0.1667, 0.1625], ["Si", 0.3333, 0.5, 0.1625], ["Si", 0.5, 0.8333, 0.1625], ["Si", 0.5, 0.3333, 0.1625], ["Si", 0.6667, 0.6667, 0.1625], ["Si", 0.8333, 0.0, 0.1625], ["Si", 0.6667, 0.1667, 0.1625], ["Si", 0.8333, 0.5, 0.1625], ["Si", 0.0, 0.8333, 0.1625], ["Si", 0.0, 0.3333, 0.1625], ["C", 1.0, 0.5, 0.1759], ["C", 0.1667, 0.8333, 0.1759], ["C", 0.0, 0.0, 0.1759], ["C", 0.1667, 0.3333, 0.1759], ["C", 0.3333, 0.6667, 0.1759], ["C", 0.3333, 0.1667, 0.1759], ["C", 0.5, 0.5, 0.1759], ["C", 0.6667, 0.8333, 0.1759], ["C", 0.5, 1.0, 0.1759], ["C", 0.6667, 0.3333, 0.1759], ["C", 0.8333, 0.6667, 0.1759], ["C", 0.8333, 0.1667, 0.1759], ["Si", 1.0, 0.5, 0.2166], ["Si", 0.1667, 0.8333, 0.2166], ["Si", 0.0, 0.0, 0.2166], ["Si", 0.1667, 0.3333, 0.2166], ["Si", 0.3333, 0.6667, 0.2166], ["Si", 0.3333, 0.1667, 0.2166], ["Si", 0.5, 0.5, 0.2166], ["Si", 0.6667, 0.8333, 0.2166], ["Si", 0.5, 1.0, 0.2166], ["Si", 0.6667, 0.3333, 0.2166], ["Si", 0.8333, 0.6667, 0.2166], ["Si", 0.8333, 0.1667, 0.2166], ["C", 0.1667, 0.6667, 0.2302], ["C", 0.3333, 0.0, 0.2302], ["C", 0.1667, 0.1667, 0.2302], ["C", 0.3333, 0.5, 0.2302], ["C", 0.5, 0.8333, 0.2302], ["C", 0.5, 0.3333, 0.2302], ["C", 0.6667, 0.6667, 0.2302], ["C", 0.8333, 0.0, 0.2302], ["C", 0.6667, 0.1667, 0.2302], ["C", 0.8333, 0.5, 0.2302], ["C", 0.0, 0.8333, 0.2302], ["C", 0.0, 0.3333, 0.2302], ["H", 0.1667, 0.6667, 0.2532], ["H", 0.3333, 0.0, 0.2532], ["H", 0.1667, 0.1667, 0.2532], ["H", 0.3333, 0.5, 0.2532], ["H", 0.5, 0.8333, 0.2532], ["H", 0.5, 0.3333, 0.2532], ["H", 0.6667, 0.6667, 0.2532], ["H", 0.8333, 0.0, 0.2532], ["H", 0.6667, 0.1667, 0.2532], ["H", 0.8333, 0.5, 0.2532], ["H", 0.0, 0.8333, 0.2532], ["H", 0.0, 0.3333, 0.2532], ["O", 0.6391, 0.7141, 0.7104], ["O", 0.6709, 0.7742, 0.7694], ["Be", 0.9821, 0.307, 0.9518], ["Be", 0.3221, 0.3923, 0.7832], ["O", 0.8312, 0.1969, 0.9675], ["O", 0.9357, 0.8136, 0.7586], ["O", 0.5541, 0.1853, 0.8616], ["O", 0.3566, 0.1674, 0.9035], ["Nb", 0.0069, 0.8527, 0.6482], ["Be", 0.6788, 0.1807, 0.9554], ["O", 0.7796, 0.9539, 0.6778], ["O", 0.7625, 0.9312, 0.8192], ["O", 0.2597, 0.2927, 0.7567], ["O", 0.7242, 0.6603, 0.8103], ["O", 0.1661, 0.0628, 0.8502], ["Nb", 0.3771, 0.5717, 0.8929], ["O", 0.0335, 0.4956, 0.9634], ["O", 0.6662, 0.867, 0.625], ["Nb", 0.8425, 0.0374, 0.8535], ["O", 0.3606, 0.9164, 0.9231], ["Be", 0.189, 0.574, 0.9488], ["O", 0.9834, 0.3302, 0.7842], ["Be", 0.0064, 0.4641, 0.8027], ["O", 0.6705, 0.3975, 0.912], ["O", 0.5253, 0.0298, 0.9688], ["O", 0.814, 0.167, 0.6263], ["Nb", 0.8389, 0.3579, 0.6511], ["O", 0.4853, 0.4925, 0.6243], ["O", 0.0655, 0.8992, 0.918], ["O", 0.0028, 0.495, 0.624], ["O", 0.9918, 0.8517, 0.8158], ["O", 0.9718, 0.7611, 0.865], ["O", 0.8212, 0.3062, 0.7358], ["Nb", 0.1896, 0.5172, 0.653], ["O", 0.7254, 0.5134, 0.7203], ["Nb", 0.508, 0.6782, 0.7428], ["O", 0.1792, 0.3702, 0.6243], ["Nb", 0.8429, 0.6221, 0.8365], ["Be", 0.3389, 0.8204, 0.6913], ["O", 0.6645, 0.0859, 0.9251], ["Be", 0.0994, 0.3752, 0.9047], ["O", 0.1489, 0.8331, 0.6245], ["Nb", 0.699, 0.3258, 0.7121], ["O", 0.8673, 0.7555, 0.6805], ["O", 0.3193, 0.4856, 0.6735], ["O", 0.1586, 0.0438, 0.7326], ["Be", 0.5993, 0.6467, 0.7924], ["O", 0.018, 0.3847, 0.6708], ["Be", 0.8677, 0.6223, 0.6993], ["O", 0.1953, 0.3633, 0.8802], ["O", 0.3863, 0.6543, 0.8565], ["O", 0.7105, 0.1949, 0.676], ["Be", 0.1039, 0.8888, 0.8446], ["O", 0.3334, 0.6935, 0.9635], ["O", 0.5351, 0.5176, 0.9626], ["Be", 0.9318, 0.8292, 0.8934], ["Be", 0.9954, 0.841, 0.9517], ["Be", 0.7659, 0.813, 0.6909], ["O", 0.5105, 0.2056, 0.723], ["Be", 0.1053, 0.1457, 0.752], ["O", 0.1648, 0.5684, 0.812], ["Nb", 0.6802, 0.5503, 0.9329], ["O", 0.4375, 0.1886, 0.6694], ["O", 0.2773, 0.5615, 0.7305], ["O", 0.1304, 0.3215, 0.9635], ["O", 0.4276, 0.8302, 0.7986], ["O", 0.6691, 0.3196, 0.9646], ["Be", 0.9485, 0.2958, 0.7519], ["Nb", 0.5245, 0.8965, 0.9378], ["Nb", 0.2625, 0.0178, 0.9302], ["O", 0.3335, 0.2061, 0.6241], ["O", 0.8578, 0.6872, 0.6242], ["Nb", 0.2145, 0.2505, 0.8478], ["O", 0.2091, 0.5331, 0.9169], ["Nb", 0.4026, 0.3535, 0.6559], ["O", 0.3209, 0.1432, 0.9633], ["O", 0.6993, 0.4897, 0.8585], ["O", 0.2229, 0.8182, 0.7657], ["Nb", 0.2445, 0.3815, 0.721], ["O", 0.9067, 0.5197, 0.8154], ["O", 0.4871, 0.8819, 0.6729], ["O", 0.7865, 0.7047, 0.9105], ["O", 0.4986, 0.5042, 0.9035], ["O", 0.4622, 0.8228, 0.742], ["O", 0.2203, 0.3137, 0.8086], ["O", 0.6976, 0.3474, 0.6238], ["O", 0.1514, 0.9755, 0.673], ["Nb", 0.3035, 0.7334, 0.8284], ["O", 0.8443, 0.6723, 0.9629], ["Nb", 0.5316, 0.3125, 0.8792], ["O", 0.9972, 0.0822, 0.7798], ["Be", 0.3754, 0.8188, 0.6432], ["O", 0.0012, 0.1958, 0.8349], ["O", 0.2622, 0.2525, 0.6908], ["Nb", 0.6691, 0.9959, 0.6548], ["O", 0.1462, 0.846, 0.9646], ["O", 0.6378, 0.8498, 0.9639], ["O", 0.0156, 0.6851, 0.7155], ["O", 0.2961, 0.9136, 0.7098], ["O", 0.4832, 0.9725, 0.6251], ["Be", 0.5978, 0.5399, 0.707], ["Be", 0.8018, 0.1736, 0.9055], ["O", 0.993, 0.9882, 0.6244], ["Nb", 0.1045, 0.8372, 0.7401], ["O", 0.9799, 0.9673, 0.9649], ["Be", 0.0411, 0.2342, 0.8001], ["O", 0.4574, 0.4795, 0.7258], ["O", 0.0425, 0.2498, 0.7323], ["O", 0.894, 0.9469, 0.8795], ["O", 0.7661, 0.1274, 0.8738], ["O", 0.5659, 0.4645, 0.676], ["O", 0.414, 0.3524, 0.8513], ["O", 0.3315, 0.6781, 0.623], ["O", 0.2221, 0.8389, 0.8401], ["O", 0.4471, 0.55, 0.7807], ["Be", 0.375, 0.8344, 0.768], ["O", 0.2371, 0.7063, 0.6683], ["Nb", 0.3167, 0.0979, 0.6996], ["Nb", 0.8733, 0.8806, 0.7913], ["O", 0.4944, 0.7589, 0.9092], ["O", 0.8321, 0.4793, 0.6782], ["O", 0.952, 0.2836, 0.9175]]}, "structure_after_r2scan": {"lattice_angstrom": [[9.228, 5.328, 0.0], [-9.228, 5.328, 0.0], [0.0, 0.0, 46.491]], "sites_fractional": [["Si", 0.0005, 0.4997, 0.5884], ["Si", 0.1632, 0.8319, 0.5891], ["Si", 0.9999, 0.9988, 0.5891], ["Si", 0.1681, 0.3367, 0.5892], ["Si", 0.3348, 0.6662, 0.5877], ["Si", 0.3339, 0.1714, 0.5903], ["Si", 0.4985, 0.4982, 0.59], ["Si", 0.6658, 0.835, 0.5896], ["Si", 0.4955, 0.994, 0.5904], ["Si", 0.6695, 0.3337, 0.5891], ["Si", 0.8355, 0.6681, 0.5898], ["Si", 0.8304, 0.1641, 0.5898], ["C", 0.1667, 0.6667, 0.5758], ["C", 0.332, 0.0008, 0.5774], ["C", 0.1655, 0.1675, 0.5765], ["C", 0.3344, 0.5001, 0.5752], ["C", 0.5, 0.8328, 0.5752], ["C", 0.5026, 0.3341, 0.5762], ["C", 0.6664, 0.6671, 0.5774], ["C", 0.8338, 0.0004, 0.5764], ["C", 0.6634, 0.163, 0.5767], ["C", 0.8345, 0.5012, 0.5758], ["C", 0.9997, 0.8339, 0.5751], ["C", 0.9977, 0.331, 0.5762], ["Si", 0.1663, 0.6666, 0.5351], ["Si", 0.3332, 0.0003, 0.5359], ["Si", 0.1663, 0.1667, 0.5356], ["Si", 0.3338, 0.5, 0.5351], ["Si", 0.5002, 0.8332, 0.5351], ["Si", 0.5006, 0.3334, 0.5355], ["Si", 0.6664, 0.6666, 0.5359], ["Si", 0.8335, 0.0002, 0.5354], ["Si", 0.6656, 0.1655, 0.5357], ["Si", 0.8335, 0.5004, 0.5353], ["Si", 1.0, 0.8335, 0.535], ["Si", 0.9992, 0.3323, 0.5354], ["C", 0.1667, 0.5, 0.5219], ["C", 0.3333, 0.8333, 0.5219], ["C", 0.1667, 1.0, 0.5219], ["C", 0.3333, 0.3333, 0.5219], ["C", 0.5, 0.6667, 0.5219], ["C", 0.5, 0.1667, 0.5219], ["C", 0.6667, 0.5, 0.5219], ["C", 0.8333, 0.8333, 0.5219], ["C", 0.6667, 1.0, 0.5219], ["C", 0.8333, 0.3333, 0.5219], ["C", 0.0, 0.6667, 0.5219], ["C", 0.0, 0.1667, 0.5219], ["Si", 0.1667, 0.5, 0.4811], ["Si", 0.3333, 0.8333, 0.4811], ["Si", 0.1667, 1.0, 0.4811], ["Si", 0.3333, 0.3333, 0.4811], ["Si", 0.5, 0.6667, 0.4811], ["Si", 0.5, 0.1667, 0.4811], ["Si", 0.6667, 0.5, 0.4811], ["Si", 0.8333, 0.8333, 0.4811], ["Si", 0.6667, 1.0, 0.4811], ["Si", 0.8333, 0.3333, 0.4811], ["Si", 0.0, 0.6667, 0.4811], ["Si", 0.0, 0.1667, 0.4811], ["C", 0.1667, 0.6667, 0.4676], ["C", 0.3333, 0.0, 0.4676], ["C", 0.1667, 0.1667, 0.4676], ["C", 0.3333, 0.5, 0.4676], ["C", 0.5, 0.8333, 0.4676], ["C", 0.5, 0.3333, 0.4676], ["C", 0.6667, 0.6667, 0.4676], ["C", 0.8333, 0.0, 0.4676], ["C", 0.6667, 0.1667, 0.4676], ["C", 0.8333, 0.5, 0.4676], ["C", 0.0, 0.8333, 0.4676], ["C", 0.0, 0.3333, 0.4676], ["Si", 0.1667, 0.6667, 0.427], ["Si", 0.3333, 0.0, 0.427], ["Si", 0.1667, 0.1667, 0.427], ["Si", 0.3333, 0.5, 0.427], ["Si", 0.5, 0.8333, 0.427], ["Si", 0.5, 0.3333, 0.427], ["Si", 0.6667, 0.6667, 0.427], ["Si", 0.8333, 0.0, 0.427], ["Si", 0.6667, 0.1667, 0.427], ["Si", 0.8333, 0.5, 0.427], ["Si", 0.0, 0.8333, 0.427], ["Si", 0.0, 0.3333, 0.427], ["C", 1.0, 0.5, 0.4136], ["C", 0.1667, 0.8333, 0.4136], ["C", 0.0, 0.0, 0.4136], ["C", 0.1667, 0.3333, 0.4136], ["C", 0.3333, 0.6667, 0.4136], ["C", 0.3333, 0.1667, 0.4136], ["C", 0.5, 0.5, 0.4136], ["C", 0.6667, 0.8333, 0.4136], ["C", 0.5, 1.0, 0.4136], ["C", 0.6667, 0.3333, 0.4136], ["C", 0.8333, 0.6667, 0.4136], ["C", 0.8333, 0.1667, 0.4136], ["Si", 1.0, 0.5, 0.3728], ["Si", 0.1667, 0.8333, 0.3728], ["Si", 0.0, 0.0, 0.3728], ["Si", 0.1667, 0.3333, 0.3728], ["Si", 0.3333, 0.6667, 0.3728], ["Si", 0.3333, 0.1667, 0.3728], ["Si", 0.5, 0.5, 0.3728], ["Si", 0.6667, 0.8333, 0.3728], ["Si", 0.5, 1.0, 0.3728], ["Si", 0.6667, 0.3333, 0.3728], ["Si", 0.8333, 0.6667, 0.3728], ["Si", 0.8333, 0.1667, 0.3728], ["C", 0.1667, 0.6667, 0.3593], ["C", 0.3333, 0.0, 0.3593], ["C", 0.1667, 0.1667, 0.3593], ["C", 0.3333, 0.5, 0.3593], ["C", 0.5, 0.8333, 0.3593], ["C", 0.5, 0.3333, 0.3593], ["C", 0.6667, 0.6667, 0.3593], ["C", 0.8333, 0.0, 0.3593], ["C", 0.6667, 0.1667, 0.3593], ["C", 0.8333, 0.5, 0.3593], ["C", 0.0, 0.8333, 0.3593], ["C", 0.0, 0.3333, 0.3593], ["H", 0.1667, 0.6667, 0.3362], ["H", 0.3333, 0.0, 0.3362], ["H", 0.1667, 0.1667, 0.3362], ["H", 0.3333, 0.5, 0.3362], ["H", 0.5, 0.8333, 0.3362], ["H", 0.5, 0.3333, 0.3362], ["H", 0.6667, 0.6667, 0.3362], ["H", 0.8333, 0.0, 0.3362], ["H", 0.6667, 0.1667, 0.3362], ["H", 0.8333, 0.5, 0.3362], ["H", 0.0, 0.8333, 0.3362], ["H", 0.0, 0.3333, 0.3362], ["Si", 0.0059, 0.4991, 0.9989], ["Si", 0.1638, 0.8337, 0.0006], ["Si", 0.9957, 0.9941, 0.9989], ["Si", 0.1613, 0.3284, 0.9982], ["Si", 0.3348, 0.6713, 0.9996], ["Si", 0.33, 0.161, 0.9987], ["Si", 0.505, 0.5009, 0.9981], ["Si", 0.6645, 0.8367, 0.9996], ["Si", 0.5027, 0.0043, 0.0034], ["Si", 0.6679, 0.333, 0.0001], ["Si", 0.836, 0.6661, 0.0001], ["Si", 0.8343, 0.1712, 0.0024], ["C", 0.1672, 0.6677, 0.0131], ["C", 0.3322, 0.9988, 0.0139], ["C", 0.1651, 0.164, 0.0121], ["C", 0.3345, 0.4999, 0.0107], ["C", 0.4992, 0.834, 0.0143], ["C", 0.4985, 0.3315, 0.0121], ["C", 0.6683, 0.6692, 0.0123], ["C", 0.8325, 0.0011, 0.0129], ["C", 0.6679, 0.1699, 0.0156], ["C", 0.8362, 0.4993, 0.0125], ["C", 0.9982, 0.8312, 0.0146], ["C", 0.0023, 0.3348, 0.0147], ["Si", 0.1663, 0.6665, 0.0539], ["Si", 0.3325, 0.9997, 0.0544], ["Si", 0.1663, 0.1661, 0.0532], ["Si", 0.3335, 0.4995, 0.0529], ["Si", 0.4996, 0.8329, 0.0545], ["Si", 0.4991, 0.3326, 0.0535], ["Si", 0.667, 0.6674, 0.0536], ["Si", 0.8333, 0.9998, 0.0539], ["Si", 0.6671, 0.1678, 0.0551], ["Si", 0.8344, 0.4997, 0.0537], ["Si", 0.9994, 0.8327, 0.0544], ["Si", 0.0007, 0.3339, 0.0544], ["C", 0.1667, 0.5, 0.0676], ["C", 0.3333, 0.8333, 0.0676], ["C", 0.1667, 1.0, 0.0676], ["C", 0.3333, 0.3333, 0.0676], ["C", 0.5, 0.6667, 0.0676], ["C", 0.5, 0.1667, 0.0676], ["C", 0.6667, 0.5, 0.0676], ["C", 0.8333, 0.8333, 0.0676], ["C", 0.6667, 1.0, 0.0676], ["C", 0.8333, 0.3333, 0.0676], ["C", 0.0, 0.6667, 0.0676], ["C", 0.0, 0.1667, 0.0676], ["Si", 0.1667, 0.5, 0.1083], ["Si", 0.3333, 0.8333, 0.1083], ["Si", 0.1667, 1.0, 0.1083], ["Si", 0.3333, 0.3333, 0.1083], ["Si", 0.5, 0.6667, 0.1083], ["Si", 0.5, 0.1667, 0.1083], ["Si", 0.6667, 0.5, 0.1083], ["Si", 0.8333, 0.8333, 0.1083], ["Si", 0.6667, 1.0, 0.1083], ["Si", 0.8333, 0.3333, 0.1083], ["Si", 0.0, 0.6667, 0.1083], ["Si", 0.0, 0.1667, 0.1083], ["C", 0.1667, 0.6667, 0.1219], ["C", 0.3333, 0.0, 0.1219], ["C", 0.1667, 0.1667, 0.1219], ["C", 0.3333, 0.5, 0.1219], ["C", 0.5, 0.8333, 0.1219], ["C", 0.5, 0.3333, 0.1219], ["C", 0.6667, 0.6667, 0.1219], ["C", 0.8333, 0.0, 0.1219], ["C", 0.6667, 0.1667, 0.1219], ["C", 0.8333, 0.5, 0.1219], ["C", 0.0, 0.8333, 0.1219], ["C", 0.0, 0.3333, 0.1219], ["Si", 0.1667, 0.6667, 0.1625], ["Si", 0.3333, 0.0, 0.1625], ["Si", 0.1667, 0.1667, 0.1625], ["Si", 0.3333, 0.5, 0.1625], ["Si", 0.5, 0.8333, 0.1625], ["Si", 0.5, 0.3333, 0.1625], ["Si", 0.6667, 0.6667, 0.1625], ["Si", 0.8333, 0.0, 0.1625], ["Si", 0.6667, 0.1667, 0.1625], ["Si", 0.8333, 0.5, 0.1625], ["Si", 0.0, 0.8333, 0.1625], ["Si", 0.0, 0.3333, 0.1625], ["C", 1.0, 0.5, 0.1759], ["C", 0.1667, 0.8333, 0.1759], ["C", 0.0, 0.0, 0.1759], ["C", 0.1667, 0.3333, 0.1759], ["C", 0.3333, 0.6667, 0.1759], ["C", 0.3333, 0.1667, 0.1759], ["C", 0.5, 0.5, 0.1759], ["C", 0.6667, 0.8333, 0.1759], ["C", 0.5, 1.0, 0.1759], ["C", 0.6667, 0.3333, 0.1759], ["C", 0.8333, 0.6667, 0.1759], ["C", 0.8333, 0.1667, 0.1759], ["Si", 1.0, 0.5, 0.2166], ["Si", 0.1667, 0.8333, 0.2166], ["Si", 0.0, 0.0, 0.2166], ["Si", 0.1667, 0.3333, 0.2166], ["Si", 0.3333, 0.6667, 0.2166], ["Si", 0.3333, 0.1667, 0.2166], ["Si", 0.5, 0.5, 0.2166], ["Si", 0.6667, 0.8333, 0.2166], ["Si", 0.5, 1.0, 0.2166], ["Si", 0.6667, 0.3333, 0.2166], ["Si", 0.8333, 0.6667, 0.2166], ["Si", 0.8333, 0.1667, 0.2166], ["C", 0.1667, 0.6667, 0.2302], ["C", 0.3333, 0.0, 0.2302], ["C", 0.1667, 0.1667, 0.2302], ["C", 0.3333, 0.5, 0.2302], ["C", 0.5, 0.8333, 0.2302], ["C", 0.5, 0.3333, 0.2302], ["C", 0.6667, 0.6667, 0.2302], ["C", 0.8333, 0.0, 0.2302], ["C", 0.6667, 0.1667, 0.2302], ["C", 0.8333, 0.5, 0.2302], ["C", 0.0, 0.8333, 0.2302], ["C", 0.0, 0.3333, 0.2302], ["H", 0.1667, 0.6667, 0.2532], ["H", 0.3333, 0.0, 0.2532], ["H", 0.1667, 0.1667, 0.2532], ["H", 0.3333, 0.5, 0.2532], ["H", 0.5, 0.8333, 0.2532], ["H", 0.5, 0.3333, 0.2532], ["H", 0.6667, 0.6667, 0.2532], ["H", 0.8333, 0.0, 0.2532], ["H", 0.6667, 0.1667, 0.2532], ["H", 0.8333, 0.5, 0.2532], ["H", 0.0, 0.8333, 0.2532], ["H", 0.0, 0.3333, 0.2532], ["O", 0.6444, 0.693, 0.7112], ["O", 0.6796, 0.7435, 0.7701], ["Be", 0.9816, 0.3001, 0.9518], ["Be", 0.3284, 0.3657, 0.7849], ["O", 0.8301, 0.1957, 0.9675], ["O", 0.9483, 0.7901, 0.7591], ["O", 0.551, 0.1455, 0.8646], ["O", 0.349, 0.1462, 0.9039], ["Nb", 0.0076, 0.8439, 0.6479], ["Be", 0.6774, 0.174, 0.9551], ["O", 0.7771, 0.9342, 0.6778], ["O", 0.7712, 0.9026, 0.8193], ["O", 0.2666, 0.2692, 0.7579], ["O", 0.7314, 0.6298, 0.8112], ["O", 0.1685, 0.0318, 0.8523], ["Nb", 0.3823, 0.55, 0.8947], ["O", 0.0344, 0.4929, 0.9636], ["O", 0.6686, 0.8584, 0.6248], ["Nb", 0.8454, 0.0046, 0.8542], ["O", 0.3576, 0.9028, 0.9245], ["Be", 0.1911, 0.5611, 0.9493], ["O", 0.9881, 0.2977, 0.7857], ["Be", 0.0118, 0.431, 0.8043], ["O", 0.6638, 0.3593, 0.9127], ["O", 0.5283, 0.028, 0.9686], ["O", 0.8171, 0.1599, 0.6262], ["Nb", 0.8411, 0.3473, 0.6502], ["O", 0.4872, 0.4862, 0.625], ["O", 0.0598, 0.8775, 0.9188], ["O", 0.0023, 0.4889, 0.6242], ["O", 0.9993, 0.8223, 0.8169], ["O", 0.9742, 0.7279, 0.8661], ["O", 0.8279, 0.2838, 0.7369], ["Nb", 0.1934, 0.5044, 0.6531], ["O", 0.7324, 0.4946, 0.7209], ["Nb", 0.5155, 0.6531, 0.7441], ["O", 0.1782, 0.3621, 0.624], ["Nb", 0.8465, 0.5877, 0.8376], ["Be", 0.3455, 0.8061, 0.6909], ["O", 0.6654, 0.0739, 0.925], ["Be", 0.105, 0.3543, 0.9057], ["O", 0.1486, 0.8246, 0.6247], ["Nb", 0.7084, 0.3063, 0.7125], ["O", 0.8734, 0.7413, 0.6813], ["O", 0.3203, 0.4696, 0.674], ["O", 0.1678, 0.0237, 0.7333], ["Be", 0.6073, 0.6165, 0.7931], ["O", 0.0207, 0.3732, 0.6704], ["Be", 0.8733, 0.6054, 0.6995], ["O", 0.2004, 0.3367, 0.882], ["O", 0.3927, 0.6279, 0.8577], ["O", 0.7178, 0.1821, 0.6762], ["Be", 0.1077, 0.8573, 0.846], ["O", 0.3337, 0.6872, 0.9638], ["O", 0.5385, 0.5068, 0.9631], ["Be", 0.9291, 0.7914, 0.8944], ["Be", 0.9906, 0.8294, 0.9527], ["Be", 0.7671, 0.7937, 0.6908], ["O", 0.5186, 0.1877, 0.7225], ["Be", 0.1143, 0.1199, 0.7532], ["O", 0.171, 0.536, 0.8132], ["Nb", 0.6806, 0.5139, 0.9356], ["O", 0.4409, 0.1725, 0.6687], ["O", 0.2821, 0.5364, 0.7328], ["O", 0.1307, 0.3187, 0.9639], ["O", 0.4319, 0.8033, 0.7996], ["O", 0.674, 0.3255, 0.9646], ["Be", 0.9515, 0.2666, 0.7531], ["Nb", 0.5234, 0.885, 0.9381], ["Nb", 0.2555, 0.0001, 0.9316], ["O", 0.334, 0.1972, 0.6246], ["O", 0.8558, 0.6822, 0.6245], ["Nb", 0.2189, 0.2206, 0.8497], ["O", 0.214, 0.5122, 0.9183], ["Nb", 0.4081, 0.3434, 0.6559], ["O", 0.3219, 0.1353, 0.9634], ["O", 0.7034, 0.4545, 0.8592], ["O", 0.2302, 0.7921, 0.7653], ["Nb", 0.2491, 0.3583, 0.7225], ["O", 0.9121, 0.4848, 0.8173], ["O", 0.4917, 0.8703, 0.6729], ["O", 0.7892, 0.6601, 0.9115], ["O", 0.5009, 0.4811, 0.9054], ["O", 0.4718, 0.799, 0.7434], ["O", 0.2272, 0.2854, 0.8102], ["O", 0.6971, 0.34, 0.6242], ["O", 0.1535, 0.9598, 0.6737], ["Nb", 0.3084, 0.7028, 0.8292], ["O", 0.8469, 0.6646, 0.9641], ["Nb", 0.5306, 0.2778, 0.8804], ["O", 0.0089, 0.0542, 0.7812], ["Be", 0.3814, 0.8101, 0.6431], ["O", 0.0074, 0.164, 0.8366], ["O", 0.2707, 0.2377, 0.6913], ["Nb", 0.6742, 0.9855, 0.6545], ["O", 0.1462, 0.8405, 0.9656], ["O", 0.6381, 0.8448, 0.9644], ["O", 0.0221, 0.6633, 0.7153], ["O", 0.304, 0.8977, 0.7101], ["O", 0.4862, 0.9655, 0.6256], ["Be", 0.6043, 0.5188, 0.7078], ["Be", 0.8046, 0.1549, 0.9057], ["O", 0.9963, 0.9844, 0.6251], ["Nb", 0.1163, 0.8164, 0.7394], ["O", 0.9808, 0.9613, 0.965], ["Be", 0.0497, 0.2037, 0.8015], ["O", 0.4638, 0.4562, 0.727], ["O", 0.0483, 0.2239, 0.7336], ["O", 0.8834, 0.904, 0.8802], ["O", 0.7725, 0.0975, 0.8746], ["O", 0.5705, 0.449, 0.6764], ["O", 0.4178, 0.3218, 0.852], ["O", 0.3349, 0.6704, 0.6232], ["O", 0.2243, 0.8042, 0.8417], ["O", 0.4533, 0.5239, 0.7821], ["Be", 0.3817, 0.8089, 0.7689], ["O", 0.2412, 0.6929, 0.6688], ["Nb", 0.3227, 0.0814, 0.6989], ["Nb", 0.8826, 0.8506, 0.792], ["O", 0.4934, 0.7398, 0.911], ["O", 0.8351, 0.4636, 0.6784], ["O", 0.9539, 0.2696, 0.9175]]}, "definitions": "The barrier for holes is the channel's valence edge less the insulator's, and that for electrons is the insulator's conduction edge less the channel's. By our own rule, the glass's valence edge passes over one filled level for every 20 anions, which in oxides usually puts it 0.2 to 0.7 eV under the highest, and with nitrogen can put it further. Its conduction edge passes over up to as many empty levels that are spread over fewer than ten atoms.", "run_times": ["r²SCAN and HSE06 on the channel's crystal (8 atoms): 8 s on 16 vCPUs (Intel Xeon).", "melt, quench and vibrations of the glass with PET-MAD, 6 runs (110 atoms): 2,568 to 3,094 s each on 4 vCPUs (AMD EPYC).", "r²SCAN relaxation of the glass in the DFT code, 6 runs (110 atoms): 156 to 408 s each on 16 vCPUs (AMD EPYC, Intel Xeon).", "levels of the glass in the DFT code, once with HSE06 and twice with dielectric-dependent PBE0, 6 runs (110 atoms): 236 to 438 s each on 16 vCPUs (AMD EPYC, Intel Xeon).", "melt and quench of the insulator on the channel with PET-MAD, 10 runs (290 atoms): 595 to 2,209 s each on 16 vCPUs (AMD EPYC, Intel Xeon).", "r²SCAN relaxation of the stack in the DFT code, 10 runs (386 atoms): 203 to 293 s each on 16 vCPUs (Intel Xeon)."]}